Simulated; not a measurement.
{"step": "the O vacancy + H₂ → 2 H on its cations", "site": "a vacancy of O", "place": "6.7 Å into the amorphous InGaZn₄O₇ from interface 1, amorphous InGaZn₄O₇ under amorphous HfO₂", "stack": "amorphous HfO₂ on amorphous InGaZn₄O₇", "series": ["the reactions of one O vacancy (at O86, a vacancy of O) in a stack of amorphous HfO₂ on amorphous InGaZn₄O₇, by the reagent", "the step the O vacancy + H₂ → 2 H on its cations, at the O vacancy of amorphous InGaZn₄O₇ in a stack of amorphous HfO₂ on amorphous InGaZn₄O₇, by its depth at interface 1, amorphous InGaZn₄O₇ under amorphous HfO₂"], "model": "The clean cell has 263 atoms and is 11.0 × 11.0 Å in the plane. It repeats 14 Å of amorphous InGaZn₄O₇ and 12 Å of amorphous HfO₂, with no vacuum. The periodic stack has 14 Å of amorphous InGaZn₄O₇ and 12 Å of amorphous HfO₂, with two abrupt interfaces and no hydrogen. Both glasses were melted and quenched together, with walls to keep their cations from mixing, on the learned potential NEP89, and then annealed on the learned potential PET-MAD, while a restraint kept the layers from polarising along the normal. This one was chosen from 10 that r²SCAN relaxed, by their energies, gaps, built-in fields and odd coordinations. r²SCAN aged it by keeping whichever of 560 local disturbances lowered it, and relaxed its atoms and its period at a fixed area. It is one model of many possible local structures.", "method": "Plane-wave PAW DFT in our DFT code, with waves that fade out about a cutoff of 510 eV and end at 561, the one k-point (¼, ¼, ¼) and 0.01 eV of Gaussian smearing. A model of springs sketched routes for this step, with its possible partners and the sides from which they meet. A learned potential followed those, and proposed 3 routes. The meta-GGA r²SCAN took a single point at each one's top, and relaxed the ends of each, with all atoms free in a fixed lattice. It ran a climbing-image nudged elastic band of five inner images on 3 of them, and the one with about the lowest top is given, with a preference for the named bonds and for low ends. The screened hybrid HSE06 then relaxed that route's ends and band again. The values in the double range-separated hybrid HISS are single points on HSE06's structures. The values in r²SCAN+rVV10 and the GGA RPBE are single points on r²SCAN's structures. The periodic images of each stage's fitted dipole are removed by this study's own model of layered dielectrics. Every functional's start, top and end were solved with a search for lower electronic states. This is one step at one site of one model, and another mechanism can be lower. The energies have no vibrations, tunnelling or temperature.", "known_errors": "Against 10 measured activation energies of H₂'s reaction with dangling bonds and of the H's loss, with zero-point terms, HSE06 was 0.35 eV off on average (16% of their size). That missed our marks, but beat predicting no change between like cases. The others' mean misses were: HISS 0.36 eV (17%), r²SCAN 0.39 eV (18%). At the Si and Ge of a channel, its barriers counted from H₂ in the gas were on average 0.33 eV too low (21%), and its energies to free an H atom 0.48 eV too high (18%). Some of the measured barriers count from H₂ dissolved in the oxide, which could move that first error by 0.1 eV (6%) either way. Those are all in Si, SiGe, SiC or SiO₂, and no other material's, passivant's or step's energy was checked. In 162 cases drawn at random, a wider search from another seed found a top over 0.1 eV lower in r²SCAN for 11, by up to 1.05 eV (65% of its barrier). In 124 cases, VASP's r²SCAN barrier on the same structures differed by 0.01 eV on average (0.9%). A site alone was relaxed once from the clean stack's structure, with no search for lower forms. ", "notes": ["The two paths differ in whether In14–O143 changes, so some of the functionals' spread may come from that."], "conventions": "The reaction energy is the end's less the start's. Each is this route's own local minimum, with the reactants or the products side by side, and their lowest form can lie well under it. Atoms keep their numbers in the clean stack, but for added ones and the site's own H, which follow those, and z runs across the layers. Each near atom is given in one periodic image, so a bond may cross the cell's edge. An IAO charge is an atom's charge in our DFT code's intrinsic atomic orbitals.", "bonds_in_HSE06": {"broken": ["Ga8–Ga11", "In14–O143", "H264–H265"], "formed": ["Ga8–H265", "Ga11–H264"]}, "barrier_eV": {"HSE06": 1.48, "HISS": 1.48, "r²SCAN": 1.48, "r²SCAN+rVV10": 1.48, "RPBE": 1.58}, "reverse_barrier_eV": {"HSE06": 0.72, "HISS": 0.79, "r²SCAN": 0.7, "r²SCAN+rVV10": 0.7, "RPBE": 0.67}, "reaction_energy_eV": {"HSE06": 0.76, "HISS": 0.69, "r²SCAN": 0.78, "r²SCAN+rVV10": 0.79, "RPBE": 0.92}, "eV over the neutral site alone and H₂ in the gas": {"start": {"HSE06": 0.55, "HISS": 0.46, "r²SCAN": 0.44, "r²SCAN+rVV10": 0.31, "RPBE": 0.96}, "top": {"HSE06": 2.03, "HISS": 1.94, "r²SCAN": 1.92, "r²SCAN+rVV10": 1.8, "RPBE": 2.55}, "end": {"HSE06": 1.31, "HISS": 1.15, "r²SCAN": 1.22, "r²SCAN+rVV10": 1.1, "RPBE": 1.88}}, "agreement_of_the_functionals": {"spread_of_the_barrier": "0.10 eV, or 7% of HSE06's barrier", "all_give_the_reaction_energy_one_sign": true}, "paths": {"HSE06": {"distance_along_it_angstrom": [0.0, 1.32, 2.46, 3.88, 5.39, 6.95, 8.73], "uncorrected_energy_eV": [0.0, 0.05, 0.1, 0.37, 1.48, 0.95, 0.76], "lengths_angstrom": {"Ga8–Ga11": [2.46, 2.45, 2.45, 2.47, 2.69, 2.9, 3.08], "Ga8–H264": [4.23, 3.68, 3.41, 3.17, 2.68, 3.0, 2.66], "Ga8–H265": [3.84, 3.79, 3.56, 2.58, 1.85, 1.67, 1.6], "Ga11–H264": [3.81, 2.8, 2.5, 2.59, 2.65, 1.94, 1.56], "In14–O143": [2.21, 2.19, 2.18, 2.19, 2.26, 2.42, 2.52], "Zn49–H265": [5.06, 4.72, 4.2, 3.18, 2.84, 2.41, 2.04], "H264–H265": [0.75, 0.75, 0.75, 0.75, 1.15, 2.24, 2.13]}}, "r²SCAN": {"distance_along_it_angstrom": [0.0, 1.34, 3.08, 4.78, 5.9, 7.02, 8.39], "uncorrected_energy_eV": [0.0, 0.06, 0.38, 1.48, 0.83, 0.94, 0.78], "lengths_angstrom": {"Ga8–Ga11": [2.45, 2.45, 2.46, 2.7, 2.99, 2.91, 3.09], "Ga8–H264": [4.22, 3.64, 3.17, 2.67, 3.09, 2.98, 2.68], "Ga8–H265": [3.84, 3.75, 2.67, 1.85, 1.71, 1.64, 1.6], "Ga11–H264": [3.8, 2.78, 2.57, 2.66, 2.69, 1.76, 1.56], "Zn49–H265": [5.05, 4.67, 3.25, 2.79, 2.53, 2.34, 1.97], "H264–H265": [0.75, 0.75, 0.74, 1.17, 2.33, 2.22, 2.14]}}}, "hydrogen's_vibrations_in_r²SCAN": {"moving_atoms_with_all_others_held": ["H264", "H265"], "harmonic_modes_per_cm": {"start": [345, 417, 522, 615, 678, 4249], "top": ["921i", 569, 985, 1055, 1270, 1371], "end": [530, 709, 780, 996, 1769, 1892], "H₂ in the gas": [4437]}, "zero_point_energy_to_add_eV": {"barrier": {"H": -0.098, "D": -0.069}, "top_over_H₂_in_the_gas": {"H": 0.05, "D": 0.04}, "reverse_barrier": {"H": -0.089, "D": -0.063}, "reaction_energy": {"H": -0.009, "D": -0.007}}}, "rates": {"about": "Estimates as (kT/h) exp(−barrier/kT), with any zero-point term above, and with no entropy or tunnelling. They are for atoms that already lie as at that end, so the supply of a reactant isn't in them. A barrier under 0.15 eV has none, nor has a path with no top between its ends, or an end that is held or that lies over a dip. The isotope ratio is from the harmonic partition functions of the modes above. An error of 0.1 eV is a factor of 18 at 125 °C, and of 6 at 400 °C.", "forward at 125 °C": {"log10_per_second": {"HSE06": -4.6, "HISS": -4.6, "r²SCAN": -4.6, "r²SCAN+rVV10": -4.6, "RPBE": -5.8}, "spread_in_decades": 1.2, "rate_over_that_with_D_for_every_moving_H": 3.6}, "forward at 400 °C": {"log10_per_second": {"HSE06": 2.8, "HISS": 2.8, "r²SCAN": 2.8, "r²SCAN+rVV10": 2.8, "RPBE": 2.1}, "spread_in_decades": 0.7, "rate_over_that_with_D_for_every_moving_H": 2.6}, "reverse at 125 °C": {"log10_per_second": {"HSE06": 4.9, "HISS": 4.0, "r²SCAN": 5.2, "r²SCAN+rVV10": 5.2, "RPBE": 5.6}, "spread_in_decades": 1.6, "rate_over_that_with_D_for_every_moving_H": 2.4}, "reverse at 400 °C": {"log10_per_second": {"HSE06": 8.4, "HISS": 7.9, "r²SCAN": 8.6, "r²SCAN+rVV10": 8.6, "RPBE": 8.8}, "spread_in_decades": 0.9, "rate_over_that_with_D_for_every_moving_H": 1.8}}, "electrons_in_HSE06": {"gap of amorphous InGaZn₄O₇, eV": 2.47, "start": {"iao_charges": {"H264": -0.02, "H265": 0.03, "Ga8": 0.6, "Ga11": 0.61, "Zn49": 1.51}, "localised orbitals over the valence edge of amorphous InGaZn₄O₇": [{"eV": 0.93, "spin": "both", "filling": 1.0, "largest_shares": {"Ga8": 0.21, "Ga11": 0.18, "O89": 0.09, "O76": 0.05}}]}, "top": {"iao_charges": {"H264": -0.36, "H265": 0.0, "Ga8": 0.77, "Ga11": 0.74, "Zn49": 1.51}, "localised orbitals over the valence edge of amorphous InGaZn₄O₇": [{"eV": 1.29, "spin": "both", "filling": 1.0, "largest_shares": {"H264": 0.27, "H265": 0.11, "O216": 0.08, "Ga8": 0.08}}]}, "end": {"iao_charges": {"H264": -0.21, "H265": -0.25, "Ga8": 0.82, "Ga11": 0.72, "Zn49": 1.52}, "localised orbitals over the valence edge of amorphous InGaZn₄O₇": [{"eV": 0.32, "spin": "both", "filling": 1.0, "largest_shares": {"H264": 0.24, "H265": 0.13, "O76": 0.1, "O98": 0.06}}]}}, "ends_in_HSE06": {"start": [{"atom": "H264", "bonds_angstrom": {"H265": 0.749}}, {"atom": "H265", "bonds_angstrom": {"H264": 0.749}}, {"atom": "Ga8", "bonds_angstrom": {"O89": 1.854, "O106": 1.907, "O221": 1.927, "Ga11": 2.456}, "bond_angles_degrees": [92.9, 93.0, 95.2, 111.5, 118.3, 141.5]}, {"atom": "Ga11", "bonds_angstrom": {"O76": 1.819, "O98": 1.838, "O143": 1.904, "Ga8": 2.456}, "bond_angles_degrees": [91.8, 100.0, 102.1, 105.0, 111.2, 141.5]}, {"atom": "Zn49", "bonds_angstrom": {"O74": 1.933, "O123": 1.979, "O102": 2.005, "O100": 2.169}, "bond_angles_degrees": [82.4, 91.6, 91.9, 114.4, 116.6, 145.6]}], "end": [{"atom": "H264", "bonds_angstrom": {"Ga11": 1.564}}, {"atom": "H265", "bonds_angstrom": {"Ga8": 1.604}}, {"atom": "Ga8", "bonds_angstrom": {"H265": 1.604, "O89": 1.822, "O106": 1.841, "O221": 1.903}, "bond_angles_degrees": [85.9, 97.1, 106.8, 110.7, 121.1, 129.2]}, {"atom": "Ga11", "bonds_angstrom": {"H264": 1.564, "O76": 1.804, "O98": 1.836, "O143": 1.872}, "bond_angles_degrees": [100.8, 103.2, 104.1, 108.1, 108.3, 130.9]}, {"atom": "Zn49", "bonds_angstrom": {"O74": 1.951, "O123": 1.982, "O102": 2.002, "O100": 2.228}, "bond_angles_degrees": [81.1, 89.1, 93.0, 112.3, 115.0, 151.3]}]}, "near_atoms_in_HSE06_angstrom": {"start": {"H265": [-1.31, 2.08, 1.03], "H264": [-1.58, 2.68, 0.67], "Ga11": [0.69, -0.25, 1.59], "Ga8": [1.44, 0.06, -0.73], "O89": [0.88, 1.82, -0.79], "Zn63": [-1.02, 1.86, -1.59], "O74": [-1.37, -1.54, -1.23], "O76": [0.26, 1.43, 2.17], "Zn49": [-0.24, -2.71, -0.18], "O98": [-0.47, -1.24, 2.61], "Ga10": [-2.87, -0.64, -0.68], "O221": [1.61, -0.9, -2.4], "Zn39": [1.09, 2.74, 1.0], "Zn65": [-0.45, -1.27, -2.9], "O100": [1.61, -2.88, 0.94], "O109": [-2.96, -0.88, 1.13], "O143": [2.48, -0.43, 2.2], "O106": [3.28, -0.08, -0.26], "O216": [-2.85, 1.24, -0.99], "Zn62": [-2.39, 0.19, 2.79], "Ga4": [3.1, -1.7, 0.81], "In21": [0.35, -3.18, 2.68], "O128": [-0.56, 3.77, -1.84], "Zn23": [1.36, 0.65, -3.85], "O123": [-1.21, -3.84, 1.12], "Zn35": [0.21, 1.45, 4.07], "O118": [0.12, 4.43, 1.03], "O102": [0.49, -4.32, -1.12], "O95": [-3.26, 1.98, 2.76], "O79": [3.72, -2.73, -0.74], "In16": [-4.06, 2.51, 0.76], "O87": [-2.99, 4.37, 0.29], "In19": [-1.14, 5.38, -0.38], "In14": [3.71, -1.19, 3.87]}, "top, those over 0.1 Å from the start": {"H265": [0.0, 0.0, 0.0], "H264": [-0.94, 0.62, -0.23], "Ga11": [0.73, -0.18, 1.67], "Ga8": [1.64, 0.19, -0.84], "O89": [1.25, 1.94, -0.76], "Zn63": [-1.03, 1.78, -1.46], "O74": [-1.5, -1.69, -1.31], "Zn49": [-0.35, -2.81, -0.25], "O100": [1.51, -2.74, 0.89], "O216": [-3.1, 1.26, -0.97], "O128": [-0.57, 3.66, -1.82], "In19": [-1.15, 5.27, -0.38]}, "end, those over 0.1 Å from the start": {"H265": [1.14, -1.26, -0.48], "H264": [-0.47, -0.16, 0.39], "Ga11": [0.41, -0.09, 1.68], "Ga8": [1.72, 0.09, -1.1], "O89": [0.94, 1.7, -0.74], "Zn63": [-0.96, 1.78, -1.55], "O74": [-1.42, -1.68, -1.35], "O76": [0.16, 1.59, 2.28], "O98": [-0.51, -1.23, 2.78], "O221": [1.81, -0.86, -2.74], "O100": [1.62, -3.0, 0.98], "O143": [2.24, -0.38, 1.94], "O106": [3.39, 0.0, -0.34], "O216": [-2.78, 1.22, -0.91], "Ga4": [2.97, -1.68, 0.72], "O128": [-0.51, 3.7, -1.8], "Zn23": [1.43, 0.65, -4.01], "Zn35": [0.13, 1.52, 4.19]}}, "other_routes_in_r²SCAN": ["Its top lies 0.02 eV under the given one's.", "Its top lies 0.02 eV under the given one's."], "run_times": ["r²SCAN relaxation in our DFT code (263 atoms): 108 s on 16 vCPUs (AMD EPYC).", "r²SCAN single point with a search for lower states in our DFT code, 5 runs (262 to 264 atoms): 173 to 347 s each on 32 vCPUs (AMD EPYC).", "sketches of the reaction's routes from a model of springs: 6 s on 2 vCPUs (AMD EPYC).", "searches for saddles and their ends with a learned potential, and not DFT (264 atoms): 83 s on one shared H100.", "r²SCAN single point in our DFT code, 3 runs (264 atoms): 92 to 95 s each on 16 vCPUs (AMD EPYC).", "r²SCAN relaxation of a reaction's end in our DFT code, 7 runs (262 to 264 atoms): 214 to 364 s each on 16 vCPUs (AMD EPYC, Intel Xeon).", "r²SCAN elastic band in our DFT code, 3 runs (264 atoms): 1,119 to 1,226 s each on 32 vCPUs (AMD EPYC).", "HSE06 relaxation in our DFT code (263 atoms): 42 s on one H200.", "HSE06 single point with a search for lower states in our DFT code (263 atoms): 1,211 s on 32 vCPUs (AMD EPYC).", "HSE06 relaxation of a reaction's end in our DFT code, 3 runs (262 to 264 atoms): 22 to 28 s each on one H200.", "HSE06 elastic band in our DFT code (264 atoms): 279 s on one H200.", "HSE06 single point with a search for lower states in our DFT code, 4 runs (262 to 264 atoms): 59 to 62 s each on one H200.", "HISS single point with a search for lower states in our DFT code, 3 runs (264 atoms): 81 to 94 s each on one H200.", "HISS single point with a search for lower states in our DFT code (263 atoms): 1,617 s on 32 vCPUs (AMD EPYC).", "HISS single point with a search for lower states in our DFT code (262 atoms): 111 s on one H100.", "RPBE single point with a search for lower states in our DFT code, 5 runs (262 to 264 atoms): 125 to 221 s each on 32 vCPUs (AMD EPYC, Intel Xeon).", "r²SCAN+rVV10 single point with a search for lower states in our DFT code, 5 runs (262 to 264 atoms): 150 to 172 s each on 32 vCPUs (AMD EPYC).", "r²SCAN displacements of hydrogen in our DFT code, 3 runs (264 atoms): 687 to 791 s each on 16 vCPUs (AMD EPYC)."]}